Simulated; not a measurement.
{"formula": "Mg8Ga3", "space_group": "P-1", "property": "electric field gradients and quadrupole couplings", "method": {"name": "r²SCAN", "program": "dft", "known_error": "In our tests on 74 crystals, 83 quadrupole couplings of various elements lay typically 10% from the measured ones, and within 25% four times in five, though small ones can be far off."}, "notes": ["The gradients are for atoms at rest. Vzz is the tensor's principal value of largest size. A coupling is the size of eQVzz/h, for the isotope's tabulated quadrupole moment Q (Stone, IAEA, INDC(NDS)-0833, 2021). A site's number counts its element's sites in the structure's order."], "caution": "Some of these results are doubtful; see the notes after them.", "structure": {"cell": {"a": 8.028, "b": 8.223, "c": 8.289, "alpha": 98.53, "beta": 101.84, "gamma": 119.84}, "sites": [["Mg", "2i", 0.0285, 0.7107, 0.1614], ["Mg", "2i", 0.0329, 0.7021, 0.7999], ["Mg", "2i", 0.1619, 0.1244, 0.3969], ["Mg", "2i", 0.2023, 0.5092, 0.6087], ["Mg", "2i", 0.2754, 0.1481, 0.8044], ["Mg", "2i", 0.3858, 0.4053, 0.1478], ["Mg", "2i", 0.4248, 0.7742, 0.3895], ["Mg", "2i", 0.4498, 0.0585, 0.1654], ["Ga", "1a", 0, 0, 0], ["Ga", "1h", 0.5, 0.5, 0.5], ["Ga", "2i", 0.181, 0.8424, 0.5364], ["Ga", "2i", 0.3219, 0.6612, 1.0005]], "relaxed_in": "r²SCAN", "starting_structure": "a guess, made by putting other elements into a known structure and scaling its cell"}, "values": {"sites": {"Mg1": {"Vzz_1e21_V_per_m2": 0.56, "asymmetry": 0.78, "isotope": "25Mg", "quadrupole_coupling_size_MHz": 2.67, "highest_NQR_line_MHz": 0.732}, "Mg2": {"Vzz_1e21_V_per_m2": 1.12, "asymmetry": 0.3, "isotope": "25Mg", "quadrupole_coupling_size_MHz": 5.41, "highest_NQR_line_MHz": 1.59}, "Mg3": {"Vzz_1e21_V_per_m2": 0.86, "asymmetry": 0.51, "isotope": "25Mg", "quadrupole_coupling_size_MHz": 4.16, "highest_NQR_line_MHz": 1.19}, "Mg4": {"Vzz_1e21_V_per_m2": 0.66, "asymmetry": 0.73, "isotope": "25Mg", "quadrupole_coupling_size_MHz": 3.16, "highest_NQR_line_MHz": 0.874}, "Mg5": {"Vzz_1e21_V_per_m2": 1.29, "asymmetry": 0.41, "isotope": "25Mg", "quadrupole_coupling_size_MHz": 6.22, "highest_NQR_line_MHz": 1.81}, "Mg6": {"Vzz_1e21_V_per_m2": 0.69, "asymmetry": 0.78, "isotope": "25Mg", "quadrupole_coupling_size_MHz": 3.3, "highest_NQR_line_MHz": 0.905}, "Mg7": {"Vzz_1e21_V_per_m2": 0.67, "asymmetry": 0.87, "isotope": "25Mg", "quadrupole_coupling_size_MHz": 3.21, "highest_NQR_line_MHz": 0.866}, "Mg8": {"Vzz_1e21_V_per_m2": -0.69, "asymmetry": 0.37, "isotope": "25Mg", "quadrupole_coupling_size_MHz": 3.32, "highest_NQR_line_MHz": 0.971}, "Ga1": {"Vzz_1e21_V_per_m2": 2.43, "asymmetry": 0.69, "Vzz_axis": "at 85° to its shortest bond (to Mg)", "isotope": "69Ga", "quadrupole_coupling_size_MHz": 10.0, "highest_NQR_line_MHz": 5.41}, "Ga2": {"Vzz_1e21_V_per_m2": -0.86, "asymmetry": 0.78, "Vzz_axis": "at 62° to its shortest bond (to Mg)", "isotope": "69Ga", "quadrupole_coupling_size_MHz": 3.54, "highest_NQR_line_MHz": 1.94}, "Ga3": {"Vzz_1e21_V_per_m2": 1.58, "asymmetry": 0.31, "Vzz_axis": "at 78° to its shortest bond (to Mg)", "isotope": "69Ga", "quadrupole_coupling_size_MHz": 6.53, "highest_NQR_line_MHz": 3.32}, "Ga4": {"Vzz_1e21_V_per_m2": 3.18, "asymmetry": 0.62, "Vzz_axis": "at 80° to its shortest bond (to Mg)", "isotope": "69Ga", "quadrupole_coupling_size_MHz": 13.1, "highest_NQR_line_MHz": 6.98}}}, "ground_state": {"method": "r²SCAN", "program": "dft", "energy_above_hull_meV_per_atom": 7, "magnetic_order": "none"}, "notes_on_the_results": {"notes": ["At Ga1, a coarser mesh of k-points changes the gradient by 7%.", "At Ga2, a coarser mesh of k-points changes the gradient by 12%.", "At Ga3, a coarser mesh of k-points changes the gradient by 10%.", "By Löwdin's projections, Ga1's p orbital along the axis of Vzz holds 1.28 electrons, and the two across it 1.31 each on average; Ga3's p orbital along the axis of Vzz holds 1.32 electrons, and the two across it 1.34 each on average; Ga4's p orbital along the axis of Vzz holds 1.30 electrons, and the two across it 1.33 each on average. These counts move charge from anions to cations, so they compare only between sites with like neighbours, and to about 0.03 electron. In our tests an imbalance of under 0.2 electron followed the gradient poorly.", "At Mg1, Mg2, Mg3, Mg4, Mg5, Mg6, Mg7 and Mg8, a coarser mesh of k-points may change the gradient by up to a quarter, or by 0.04 × 10²¹ V/m² where it is small.", "Where the asymmetry is near 1, Vzz's sign and axis say little."]}, "run_times": {"this_property": ["r²SCAN single point with electric field gradients, 2 runs (22 atoms): 52 s (6×6×6 k-mesh) and 66 s (448 k-points) on 16 vCPUs (Intel Xeon).", "r²SCAN single point (22 atoms, 6×6×6 k-mesh): 57 s on 16 vCPUs (Intel Xeon).", "Together these used 47 vCPU-minutes."]}}